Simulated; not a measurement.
{"formula": "BaCuNpSe3", "space_group": "P2_1/m", "property": "magnetic ground state among collinear orders", "method": {"name": "r²SCAN+rVV10", "program": "dft", "known_error": "On compounds of Ce, Yb and the actinides in our tests, it told rightly whether a magnet has a net moment or is an antiferromagnet in 29 of 41, and gave moments to 30 of 43 that have no magnetic order."}, "notes": ["The moments are spins alone, and a site's is that within a sphere whose radius is about 0.4 of its atom's shortest bond.", "The values with spin–orbit coupling rest on a further run, with no atom moved and the spins started along c. All the others leave it out. A small change in an actinide's spin doesn't show that the coupling matters little.", "A partly filled 5f shell has several states in r²SCAN, and a calculation can end in one that is up to 0.1 eV per atom above the lowest, with another gap and another ranking of the magnetic orders.", "The moments on neptunium are the spins alone, without the orbital moment, which opposes the spin and is usually as large or larger. The real moments on neptunium, and their order, may be quite different, or they may vanish.", "r²SCAN puts the filled 5f levels of neptunium too high and the empty ones too low, so the real gap may be much wider than r²SCAN's.", "With spin–orbit coupling a gap in r²SCAN+rVV10 is usually too narrow, so it needn't be nearer the real one than the gap without."], "caution": "Some of these results are doubtful; see the notes after them.", "structure": {"cell": {"a": 4.215, "b": 10.856, "c": 7.27, "beta": 106.87}, "sites": [["Ba", "2e", 0.2534, 0.25, 0.5096], ["Cu", "2e", 0.5263, 0.25, 0.0656], ["Np", "2a", 0, 0, 0], ["Se", "2e", 0.9296, 0.25, 0.8633], ["Se", "4f", 0.3632, 0.5677, 0.7252]], "relaxed_in": "r²SCAN+rVV10", "starting_structure": "a calculated one from the Open Quantum Materials Database"}, "values": {"magnetic_order": "ferromagnetic", "kind_of_order_is_decided_in_this_method": false, "net_moment_μB_per_formula_unit": 4.0, "magnetisation_T": 0.29, "site_moments_μB": {"Np": 3.7}, "with_spin_orbit": {"sizes_of_spin_moments_μB": {"Np": 3.55}, "net_spin_moment_μB_per_formula_unit": 3.88}, "without_it_on_the_same_k_points": {"sizes_of_spin_moments_μB": {"Np": 3.7}, "net_spin_moment_μB_per_formula_unit": 4.0}, "list_of_orders": [{"order": "parallel spins", "energy_meV_per_magnetic_atom": 0}, {"order": "spins opposed in none of the Np–Np pairs at 4.22 Å, none at 5.43 Å and half at 7.27 Å", "energy_meV_per_magnetic_atom": 13.5}, {"order": "spins opposed in none of the Np–Np pairs at 4.22 Å, none at 5.43 Å and all at 7.27 Å", "energy_meV_per_magnetic_atom": 14.7}, {"order": "spins opposed in none of the Np–Np pairs at 4.22 Å, half at 5.43 Å and all at 7.27 Å", "energy_meV_per_magnetic_atom": 19.0}, {"order": "spins opposed in none of the Np–Np pairs at 4.22 Å, all at 5.43 Å and none at 7.27 Å", "energy_meV_per_magnetic_atom": 22}]}, "ground_state": {"method": "r²SCAN+rVV10", "program": "dft", "energy_above_hull_meV_per_atom": 0}, "notes_on_the_results": {"notes": ["By their coarse meshes of k-points, the list's energies can be several meV off.", "The crystal's structure is within 0.1 Å of space group Cmcm.", "The magnetic order is undecided, since the lowest states are too close to rank with confidence. One of them has opposed spins and no net moment, and the values are for another. The pairs that Se bridges at over 140° are Np–Se–Np at 5.43 Å (141°).", "This is the lowest state found from 13 collinear starts. The list's distances and energies, per Np, are from rougher runs with fewer k-points, on the structure relaxed from parallel spins. With the two compared states relaxed and with the full k-points, the best other state (spins opposed in none of the pairs at 4.22 Å, none at 5.43 Å and all at 7.27 Å) lies within 0.1 meV per Np of it. The gap depends on the order: in r²SCAN+rVV10 and on the same k-points, another state, with opposed spins and no net moment, has a gap that is 0.19 eV wider. The list leaves out further states, from +19.5 up."]}}